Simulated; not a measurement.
{"formula": "Fe2NiAl", "space_group": "P4/mmm", "property": "relaxed structure and formation energy", "method": {"name": "r²SCAN", "program": "dft", "known_error": "On magnetic metals in our tests, it missed measured formation enthalpies by 0.08 eV per atom and volumes by 2% on average. Its competing phases and elements may have used any of our builds. Put on one zero, their energies agreed within 0.13 meV per atom in nine of ten, but about one magnetic run in fifty ended in another state."}, "notes": ["A learned potential took the relaxation's first steps, and DFT finished it. No distortion of lower symmetry was looked for, except any that an order of spins or orbitals brings, so the crystal may be unstable against one.", "The hull is built from a list of measured and predicted phases of these elements, in the same method. Most of those were relaxed by a learned potential and then loosely by DFT, which in a few left the potential's cell as it was.", "In our tests the cohesive energies of 22 transition metals missed by 0.4 eV per atom on average, and a compound carries its elements' errors in proportion.", "The states at the Fermi level are averaged over about 0.1 eV.", "The formation energy is relative to ferromagnetic bcc Fe, ferromagnetic fcc Ni and fcc Al.", "r²SCAN puts the magnetic metals Cr, Fe and Co too low in energy beside many of their compounds, so one that has been made can seem unstable, most of all where that element is among its competing phases. In our tests, the formation energies of CoSb, Co₂P, Zr₂Co, HfCo₂, FeGe, FeSi and Cr₃Si lay about 0.1 to 0.2 eV per atom above measured ones, but those of Pt's alloys with Cr or Fe (CrPt₃, FePt, FePt₃ and Fe₃Pt) lay about as far below.", "r²SCAN can give a metal moments that are too large, or that the real one lacks, and can choose the wrong order."], "caution": "Some of these results are doubtful; see the notes after them.", "values": {"formation_energy_eV_per_atom": -0.256, "energy_above_hull_meV_per_atom": 82, "cohesive_energy_eV_per_atom": 4.65, "band_gap_eV": 0.0, "states_at_fermi_level_per_eV_per_atom": 0.71, "unenhanced_sommerfeld_coefficient_mJ_per_K2_per_mol_of_atoms": 1.67, "density_g_per_cm3": 6.93, "volume_Å3_per_atom": 11.82, "magnetic_order": "ferromagnetic", "kind_of_order_is_decided_in_this_method": true, "net_moment_μB_per_formula_unit": 5.33, "dimensions_of_bonding": 3, "is_polar": false, "nearest_neighbours_Å": {"Fe–Fe": 2.48, "Ni–Al": 2.48}, "neighbours": {"Fe": "4 Fe at 2.48 Å, 4 Ni at 2.60 Å and 4 Al at 2.60 Å [cuboctahedron]", "Ni": "4 Al at 2.48 Å and 8 Fe at 2.60 Å [cuboctahedron]", "Al": "4 Ni at 2.48 Å and 8 Fe at 2.60 Å [cuboctahedron]"}, "shortest_distances_of_other_pairs_Å": {"Ni–Ni": 3.51, "Al–Al": 3.51}, "lowest_mixture_of_other_formulas": [{"formula": "NiAl", "space_group": "Pm-3m", "share_of_atoms": 0.5, "formation_energy_eV_per_atom": -0.676, "structure_is_from": "the Materials Project"}, {"formula": "Fe", "share_of_atoms": 0.5}], "energy_above_that_mixture_meV_per_atom": 82}, "measured": ["Measured on Fe2NiAl (inverse Heusler, Hg2CuTi type, F-43m): saturation moment per atom 1.115 μB (SQUID magnetometry)."], "structure": {"cell": {"a": 3.509, "c": 3.84}, "sites": [["Fe", "2e", 0, 0.5, 0.5], ["Ni", "1a", 0, 0, 0], ["Al", "1c", 0.5, 0.5, 0]], "relaxed_in": "r²SCAN", "before_relaxation": {"source": "a calculated one from the Alexandria database", "space_group": "P4/mmm", "cell": {"a": 3.504, "c": 3.864}, "sites": [["Fe", "2e", 0, 0.5, 0.5], ["Ni", "1a", 0, 0, 0], ["Al", "1c", 0.5, 0.5, 0]]}}, "notes_on_the_results": {"notes": ["Another structure of this formula, one from OQMD in space group F-43m, lies 33 meV per atom below the crystal. That structure has a formation energy of −0.288 eV per atom and 11.6 Å³ per atom, and is listed with 4 atoms in its primitive cell. On its own mesh of k-points, that structure's gap is zero in r²SCAN."]}, "run_times": {"relaxation_and_ground_state": ["The learned potential PET-OMat, first guess at the structure, which DFT may not use (4 atoms): 8 s on 4 vCPUs (AMD EPYC).", "r²SCAN single point, 16 runs: from 5 s (4 atoms, 640 k-points, light settings) to 38 s (8 atoms, 968 k-points, spin-polarised) on 4 vCPUs (Intel Xeon), summing to 4.2 min.", "r²SCAN single point, 2 runs (spin-polarised): 23 s (16 atoms, 484 k-points) and 29 s (8 atoms, 10×10×10 k-mesh) on 16 vCPUs (Intel Xeon).", "r²SCAN relaxation (4 atoms, 768 k-points, spin-polarised, 7 steps): 20 s on 4 vCPUs (Intel Xeon).", "r²SCAN relaxation, 5 runs (spin-polarised): from 10 s (8 atoms, 432 k-points, 7 steps) to 46 s (16 atoms, 256 k-points, 6 steps) on 16 vCPUs, summing to 1.9 min.", "r²SCAN single point (8 atoms, 384 k-points, spin-polarised, light settings): 14 s on 4 vCPUs (Intel Xeon).", "r²SCAN single point with band energies (4 atoms, 4,312 k-points, bands at 382 k-points, spin-polarised): 16 s on 16 vCPUs (Intel Xeon).", "Together these used 69 vCPU-minutes."]}}